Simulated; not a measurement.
{"step": "CH3OH* → CH3O* + H*", "covered_by": "Me-amd*, 4 in the cell, or 2.4 a nm²", "abbreviations": {"Me-amd": "N,N'-dimethylacetamidinate, C4H9N2"}, "face": "Ru(10-15)", "about": "Part of a network of reactions for the thermal atomic layer deposition of Ru on itself. The slab was cut from the crystal at rev-vdW-DF2's lattice (a = 2.711, c = 4.276 Å), and is 7.2 Å thick, with its lowest 50% of atoms held. It has narrow (0001) terraces, between steps of both close-packed sorts. In rev-vdW-DF2's tests of this slab with Cl, CO and an adatom, a finer k-mesh than the energies' moved an energy of adsorption by up to 0.01 eV (0.6%), a wider cell (where the site was the same) by 0.01 eV (0.6%), and more held layers by 0.13 eV (7.0%), where the percentages are of those energies' mean size.", "method": "Plane-wave PAW DFT in our DFT code. rev-vdW-DF2 made the structures and vibrations, from starts that learned potentials proposed, and r²SCAN+rVV10, optB88-vdW and RPBE are single points on those structures. optB88-vdW is close kin to rev-vdW-DF2, so their agreement shows little. RPBE has no dispersion, so it binds large fragments too weakly, to the slab and to each other. A star marks what is adsorbed. Energies are electronic, with no zero-point energy unless they say so. PET-MAD ran with D3 dispersion. The slab is Ru100, with its lowest 50 atoms held, in a cell of 1.69 nm² by 25 Å, with a dipole correction. Its k-mesh is 2×2 shifted for structures and 2×2 shifted for energies, which are extrapolated from a Gaussian smearing of 0.2 eV. Each energy had a search for lower electronic states. rev-vdW-DF2's also tested for a magnet, and the other methods have spin only where it found one. In a bond or a structure the slab's atoms are marked (s) and the layer's (l), and z is from the slab's highest atom under the layer alone. Atoms count as bonded within 1.22 times the sum of their covalent radii plus 0.1 Å, and hollows of different stacking aren't told apart. Wavenumbers are with the slab held still, so by the reduced mass the stretch of a bond to one of its atoms is too low, by up to about half where that atom is much the lighter. The layer is held still too, so the stretch of a heavy atom's bond to one of its light atoms can be several times too low. The layer's copies are spectators, and whatever the equation names is added to them. Every structure has that same count, which stay whole on the slab but are arranged anew, and its energy is taken against the layer alone, as its own search arranged it, which needn't be the lowest way. What is added can squeeze the spectators into the rest of a small cell, which can cost more than on a wide face at this coverage. Only a metal atom that is added, bare or in a complex, may bond to spectators, and not if one of its ligands is their like. Any other bond to one counts as another species, and so as another step. Whether such a layer would form, or last at a process's temperature, isn't tested here. Each reactant and product is at its lowest found, in a cell of its own with the whole layer.", "the_layer_alone_in_rev-vdW-DF2": {"copies_by_their_bonds": {"N to 1 Ru (×2)": 4}}, "search": "The learned potential PET-MAD began 18 scans and 40 guesses with the bonds half made, tried tops in 112 further arrangements of the spectators, and refined the lowest. DFT tried 3 of its lowest paths, and a lower one may exist. Moves between sites, of the spectators too, are taken to be faster than the step.", "known_errors": ["Against 15 barriers of small molecules on Ru, Rh, Ir and NiAl, derived from measurements (three are those of functionals that match molecular beams, one of them RPBE), the mean absolute error was 0.41 eV (46% of the mean size) in rev-vdW-DF2, 0.50 (55%) in r²SCAN+rVV10, 0.35 (39%) in optB88-vdW and 0.16 (18%) in RPBE. On average rev-vdW-DF2 put the 7 from the gas 0.56 eV (77%) too low, the 5 splittings on the surface 0.29 eV (31%) too low and the 3 recombinations 0.28 eV (22%) too high. In rev-vdW-DF2, 29 differences between them of over 0.2 eV (0.87 on average) were 58% off, and 86% had the right sign. So rev-vdW-DF2 missed our pass mark (0.2 eV and 25%, with differences under 50% off and 85% right in sign). RPBE met it. Trends between faces are barely tested. No measured case had a halogen, a precursor or a large ligand, or was on Mo or a silicide.", "That check is of clean faces. Among spectators only two values were checked, water's binding among O on Ru and CO's barrier to burning among O on Rh (with 0.44 of a layer, against the measured 0.5), and the mean absolute error was 0.18 eV (20% of the mean size) in rev-vdW-DF2, 0.33 (37%) in r²SCAN+rVV10, 0.18 (21%) in optB88-vdW and 0.27 (30%) in RPBE. These are too few for a pass.", "A lower arrangement may exist. A fragment that is no step's reactant has seldom had such a start.", "Of 161 random states and tops on covered faces, a search twice as long from another seed found one lower by over 0.1 eV for 29 (18%), by 1.12 eV at most, and only a higher one for 25. It found one for 1 of the 2 that had none.", "In 14 random cases with no spin in the narrower cells, VASP's r²SCAN+rVV10 gave the saddles' heights over their two ends within 0.008 eV of this program's on average (1.0% of their mean size), and 0.04 eV at worst."], "outcome": "The top is a saddle that was converged on DFT's forces, with a negative curvature along its mode. DFT relaxations from its two sides gave the structures before and after it. Those could stop at 0.05 eV/Å, so either may be a shelf and no true minimum.", "top_above_the_reactants_eV": {"covered": {"rev-vdW-DF2": 0.6, "r²SCAN+rVV10": 0.66, "optB88-vdW": 0.66, "RPBE": 0.71, "range": "0.11 eV, 17% of their mean size (0.06 eV without RPBE)"}, "clean": {"rev-vdW-DF2": 0.4, "r²SCAN+rVV10": 0.45, "optB88-vdW": 0.46, "RPBE": 0.58}}, "top_above_the_free_molecule_eV": {"covered": {"rev-vdW-DF2": -0.09, "r²SCAN+rVV10": -0.18, "optB88-vdW": -0.12, "RPBE": 0.98, "range": "1.16 eV, 339% of their mean size (0.09 eV without RPBE)", "signs": "differ, but only by RPBE's"}, "clean": {"rev-vdW-DF2": -0.62, "r²SCAN+rVV10": -0.74, "optB88-vdW": -0.58, "RPBE": 0.17}}, "top_above_the_products_eV": {"covered": {"rev-vdW-DF2": 1.15, "r²SCAN+rVV10": 1.36, "optB88-vdW": 1.02, "RPBE": 0.57, "range": "0.79 eV, 77% of their mean size (0.34 eV without RPBE)"}, "clean": {"rev-vdW-DF2": 1.23, "r²SCAN+rVV10": 1.34, "optB88-vdW": 1.29, "RPBE": 1.33}}, "reaction_energy_eV": {"covered": {"rev-vdW-DF2": -0.55, "r²SCAN+rVV10": -0.71, "optB88-vdW": -0.36, "RPBE": 0.14, "range": "0.85 eV, 193% of their mean size (0.35 eV without RPBE)", "signs": "differ, but only by RPBE's"}, "clean": {"rev-vdW-DF2": -0.82, "r²SCAN+rVV10": -0.89, "optB88-vdW": -0.83, "RPBE": -0.75}}, "rise_of_the_top_from_the_clean_face_eV": {"rev-vdW-DF2": 0.53, "r²SCAN+rVV10": 0.56, "optB88-vdW": 0.47, "RPBE": 0.81, "range": "0.34 eV, 57% of their mean size (0.09 eV without RPBE)", "signs": "agree"}, "rates": {"about": "By transition-state theory, at kT/h over the highest in free energy of the top and the two sides, with no tunnelling, diffusion or count of equivalent paths. Where two fragments meet, a constant is per site, and is to be multiplied by both coverages. The adsorbate's atoms vibrate harmonically on a rigid slab, with imaginary modes and those under 50 cm⁻¹ raised to that, which understates the entropy of what is loosely bound. They leave out the layer's own vibrations and the entropy of its arrangements.", "°C": [200, 300, 400], "forward": {"rev-vdW-DF2_zero_point_change_to_the_top_eV": -0.23, "rev-vdW-DF2_prefactor_over_the_top_at_300_°C_per_s": "4.0e+12", "log10_rate_constant_per_s": {"rev-vdW-DF2": [8.5, 9.3, 9.9], "r²SCAN+rVV10": [8.0, 8.8, 9.5], "optB88-vdW": [7.9, 8.8, 9.4], "RPBE": [7.5, 8.4, 9.1], "range": [1.0, 0.9, 0.8], "range_without_RPBE": [0.6, 0.5, 0.5]}}, "backward": {"rev-vdW-DF2_zero_point_change_to_the_top_eV": -0.08, "rev-vdW-DF2_prefactor_over_the_top_at_300_°C_per_s": "1.1e+13", "log10_rate_constant_per_s": {"rev-vdW-DF2": [1.6, 3.6, 5.1], "r²SCAN+rVV10": [-0.7, 1.8, 3.5], "optB88-vdW": [2.9, 4.8, 6.1], "RPBE": [7.8, 8.8, 9.5], "range": [8.5, 7.0, 6.0], "range_without_RPBE": [3.6, 3.0, 2.6]}}, "from_the_gas": {"about": "Of an ideal gas that is trapped at every collision, and then either leaves or takes this step, on 15 sites a nm². It assumes a free way to where the path begins, which may be a ready hole in the layer, so the real chance may be orders of magnitude lower.", "collisions_per_site_and_s_at_10_Pa": [14000.0, 13000.0, 12000.0], "log10_chance_per_collision_if_the_way_in_is_free": {"rev-vdW-DF2": [-1.3, -1.7, -1.9], "r²SCAN+rVV10": [-0.5, -0.9, -1.2], "optB88-vdW": [-1.1, -1.4, -1.7], "RPBE": [-12.7, -11.0, -9.9], "range": [12.2, 10.1, 8.7], "range_without_RPBE": [0.8, 0.8, 0.7]}}}, "in_rev-vdW-DF2": {"apart": {"CH3OH*": "O to 1 Ru", "CH3O*": "O to 2 Ru", "H*": "H to 3 Ru"}, "along_the_path": {"before": {"eV_against_the_top_on_the_structures_mesh": -0.55, "parting_O5–H6_Å": 0.99, "bonded": "O to 1 Ru"}, "top": {"eV_against_the_top_on_the_structures_mesh": 0.0, "parting_O5–H6_Å": 1.43, "bonded": "O to 1 Ru"}, "after": {"eV_against_the_top_on_the_structures_mesh": -0.73, "parting_O5–H6_Å": 2.77, "bonded": "O to 1 Ru; H to 3 Ru"}}, "at_the_top": {"bonds_to_the_slab_Å": {"O5–Ru(s)": [2.11]}, "own_bonds_Å": {"C1–H2": 1.11, "C1–H3": 1.1, "C1–H4": 1.11, "C1–O5": 1.42}, "bader_charge_e": -0.42, "bader_charges_e": {"C1": 0.47, "H2": 0.01, "H3": 0.01, "H4": -0.03, "O5": -1.0, "H6": 0.12}, "work_function_eV": {"the_layer_alone": 2.95, "with_it": 2.97}, "wavenumbers_cm-1": "1159i 110 147 170 220 238 333 630 715 978 1105 1117 1394 1408 1422 2848 2913 2923", "to_the_nearest_spectators_Å": ["O5–H(l) 2.48", "O5–H(l) 2.54", "H2–N(l) 2.72"], "structure_Å": "C1 0.00 0.00 2.04; H2 -0.98 -0.45 1.79; H3 0.78 -0.75 1.81; H4 0.02 0.21 3.13; O5 0.18 1.23 1.34; H6 -0.62 1.30 0.16; Ru(s) 1.72 1.70 -0.02; H(l) 0.87 2.68 3.23; H(l) 2.58 1.21 2.17; N(l) -3.66 0.01 1.87"}}, "notes": ["Some of the clean face's values are from a cell of another width.", "In RPBE the reactant lies above the free molecule at this structure, so barriers and rates from that state mean little there."], "doubts": ["The barrier to getting through the layer from the gas has no estimate here, and may be what limits this step."], "run_times": ["a search for a fragment's layers with the learned potential PET-MAD (220 atoms): 7,335 s on 16 vCPUs (AMD EPYC).", "anneals by molecular dynamics, and relaxations with a learned potential, and not DFT (160 atoms): 135 s on one shared H100.", "relaxations with a learned potential, and not DFT (160 atoms): 3 s on one shared H100.", "rev-vdW-DF2 relaxation of a slab in our DFT code, 4 runs (160 atoms): 774 to 1,105 s each on 16 vCPUs (AMD EPYC).", "rev-vdW-DF2 single point on a slab in our DFT code, with a search for lower electronic states, 3 runs (160 to 166 atoms): 194 to 1,050 s each on 16 vCPUs (AMD EPYC, Intel Xeon).", "a search for a fragment's poses with the learned potential PET-MAD (106 atoms): 294 s on 16 vCPUs (Intel Xeon).", "a search for a step's saddles with the learned potential PET-MAD, 2 runs (106 to 166 atoms): 1,421 to 3,441 s each on 16 vCPUs (Intel Xeon).", "a search for a fragment's poses among spectators with the learned potential PET-MAD (166 atoms): 1,278 s on 16 vCPUs (Intel Xeon).", "rev-vdW-DF2 search for a saddle and its ends in our DFT code, with the learned potential PET-MAD choosing the steps (166 atoms): 2,460 s on 16 vCPUs (AMD EPYC).", "r²SCAN+rVV10 single point on a slab in our DFT code, with a search for lower electronic states, 2 runs (160 to 166 atoms): 316 to 712 s each on 16 vCPUs (AMD EPYC, Intel Xeon).", "optB88-vdW single point on a slab in our DFT code, with a search for lower electronic states, 2 runs (160 to 166 atoms): 80 to 226 s each on 16 vCPUs (AMD EPYC, Intel Xeon).", "RPBE single point on a slab in our DFT code, with a search for lower electronic states, 2 runs (160 to 166 atoms): 51 to 78 s each on 16 vCPUs (AMD EPYC, Intel Xeon).", "rev-vdW-DF2 force constants of an adsorbate by finite differences in our DFT code (166 atoms): 4,122 s on 16 vCPUs (Intel Xeon)."]}